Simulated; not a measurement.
{"formula": "RuTeSe", "space_group": "P2_13", "property": "elastic stiffness", "method": {"name": "r²SCAN, from the stresses under strains of about 1% with the atoms relaxed, at 0 K", "program": "dft", "known_error": "In our tests of r²SCAN on semiconductors and insulators without moments, the bulk modulus was typically 6% from the measured one (167 crystals), and the shear modulus 4%, mostly too high (57)."}, "notes": ["The constants are the independent ones, in Voigt's notation.", "The first three moduli are a polycrystal's, as Hill's means of Reuss's and Voigt's bounds, and they give the sound speeds and the Debye temperature. The hydrostatic bulk modulus is a single crystal's, in the limit of zero pressure. The minimum conductivity is Cahill's estimate of what vibrations alone would carry in the same solid fully disordered, at high temperature, and isn't the crystal's.", "An elastically stable crystal can still have unstable vibrations.", "The values leave out spin–orbit coupling."], "caution": "The crystal's structure or ground state is in some doubt; see the notes after the results.", "structure": {"cell": {"a": 6.215}, "sites": [["Ru", "4a", 0.0057, 0.0057, 0.0057], ["Te", "4a", 0.376, 0.376, 0.376], ["Se", "4a", 0.6217, 0.6217, 0.6217]], "relaxed_in": "r²SCAN", "starting_structure": "a calculated one from the Materials Project"}, "values": {"bulk_modulus_GPa": 131, "shear_modulus_GPa": 90.5, "young_modulus_GPa": 221, "poisson_ratio": 0.22, "elastically_stable": true, "elastic_constants_GPa": {"C11": 288, "C12": 52.0, "C44": 75.6}, "density_g_per_cm3": 8.51, "hydrostatic_bulk_modulus_GPa": 131, "bulk_modulus_bounds_GPa": [131, 131], "shear_modulus_bounds_GPa": [88.4, 92.6], "universal_anisotropy_index": 0.24, "bulk_over_shear_modulus": 1.45, "young_moduli_along_x_y_z_GPa": [272, 272, 272], "linear_compressibilities_along_x_y_z_per_TPa": [2.55, 2.55, 2.55], "longitudinal_sound_speed_km_per_s": 5.43, "transverse_sound_speed_km_per_s": 3.26, "mean_sound_speed_km_per_s": 3.61, "debye_temperature_K": 396, "minimum_lattice_thermal_conductivity_W_per_m_K": 0.9}, "ground_state": {"method": "r²SCAN", "program": "dft", "energy_above_hull_meV_per_atom": 16, "magnetic_order": "none"}, "notes_on_the_results": {"notes": ["The remaining notes are on the crystal's structure and ground state.", "Without spin–orbit coupling, a narrow gap in r²SCAN of a compound of Sb, Te, Hg or Tl can be too wide as well as too narrow."]}, "run_times": {"this_property": ["r²SCAN relaxation in a fixed cell for the elastic constants, 2 runs (12 atoms, 250 k-points, 4 steps): 62 to 76 s each on 16 vCPUs (AMD EPYC)."]}}